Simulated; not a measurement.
{"defect": "interstitial Cl", "place": "0.6 Å into the monoclinic HfO₂ from interface 2, monoclinic HfO₂(001) over amorphous SiO₂", "stack": "monoclinic HfO₂(001) on amorphous SiO₂", "series": ["an interstitial at one place by the interface (at atom O212) in a stack of monoclinic HfO₂(001) on amorphous SiO₂, by its element"], "model": "The clean cell has 267 atoms and is 11.5 × 11.6 Å in the plane. It repeats 13 Å of monoclinic HfO₂ and 14 Å of amorphous SiO₂, with no vacuum. The periodic stack has 13 Å of monoclinic HfO₂(001), at its own lattice, and 14 Å of amorphous SiO₂, with two abrupt interfaces and no hydrogen. The glass was melted and quenched between the crystal's faces, with springs to keep the crystal whole, on the learned potential NEP89, and then annealed on the learned potential PET-MAD, while a restraint kept the layers from polarising along the normal. This one was chosen from 8 that r²SCAN relaxed, by their energies, gaps, built-in fields and odd coordinations. r²SCAN aged it by keeping whichever of 377 local disturbances lowered it, and relaxed its atoms and its period. It is one model of many possible local structures.", "method": "Plane-wave PAW DFT in our DFT code, with waves that fade out about a cutoff of 510 eV and end at 561, the one k-point (¼, ¼, ¼) and 0.01 eV of Gaussian smearing. The meta-GGA r²SCAN and the screened hybrid HSE06 each relaxed all the atoms, at a fixed lattice. The learned potential PET-MAD, which knows no charge, relaxed 76 starts near this site and proposed 24 forms. Rough neutral single points, and then the relaxed states' orbitals, suggested which charges could be stable with the Fermi level between about -0.6 and 6.9 eV on HSE06's scale below. No charge past ±4 was tried, nor past ±2 in a cell that differs from the clean one only by an O atom or an added H. r²SCAN relaxed the likeliest forms, and some that were built by rule, with the charge +3, +2, +1, 0, −1, −2 or −3. In each charge that it held, it also relaxed any new form among the lowest two that another learned potential found from those forms and 32 or more distortions. That search had two rounds, whose starts and forms are counted together, repeats included. The second had more and other distortions, and handed up to twice as many forms to r²SCAN. HSE06 relaxed the lowest of them and further starts, with the charge +1, 0 or −1. Each charge's lowest state was then solved again, in every functional, with a free spin and a search for lower electronic states. A charge counts only if it stays at the defect. Its periodic images are removed by this study's own solution of Komsa and Pasquarello's model, with a Gaussian charge and a fitted dipole between layers of calculated permittivity, lined up at the far atoms. As a check, HSE06 relaxed each state again in a cell of twice the area, without that search. A layer's band edges are calculated apart, in the same functional on a k-mesh, and lined up by the potential at its inner atoms. They are the bulk material's, and lack a thin layer's confinement, though a monolayer's are those of the lone sheet. A crystal's have r²SCAN's shift from spin–orbit coupling, which nothing else has, and a glass's lie in the tails of its bands. No energy has vibrations or temperature.", "known_errors": "Against 10 measured levels of dangling bonds at Si and SiC under SiO₂, HSE06 was 0.58 eV off on average (28% of the gap). That failed our check, as it did no better between like cases than predicting no change. On Si its +1/0 levels were on average 0.31 eV too low (28%), and its 0/−1 levels 0.13 eV too high (12%). On SiC those of a C adatom over a second-layer C, which may not be the measured centre, were 2.01 eV too high (62%). Against 46 measured levels of main-group defects in bulk crystals, placed in the middle of such stacks' channels, HSE06 gave a value for 43, and was 0.13 eV off on average (7% of the gap). That missed our marks, but beat predicting no change between like cases. Against 24 measured levels of transition metals placed likewise, HSE06 was 0.18 eV off on average (13% of the gap). That passed our check. Against 9 measured levels in insulators, which are less surely assigned, HSE06 gave a value for 7, and was 0.54 eV off on average (8% of the insulator's calculated gap), mostly too low. That missed our marks, but beat predicting no change between like cases. Against 36 measured valence offsets at insulators, HSE06 was 0.73 eV off on average (36% of their size), mostly too low. That missed our marks, but beat predicting no change between like cases. HSE06's isotropic hyperfine couplings were a median of 22% from 9 measured ones. That missed our marks, but beat predicting no change between like cases. This stack's HSE06 barrier for holes from monoclinic HfO₂ into amorphous SiO₂, as a mean over its interfaces, is 0.44 eV (43%) under the median of 2 laboratories' measurements. A 4×4 k-mesh moved r²SCAN's formation energies of seven defects by up to 0.03 eV (about 1%) in a stack on Si that is 12 Å wide, and a Si vacancy's by 0.18 eV (about 5%) in one of 11 Å. The search for forms had one round unless the method says two, and it can miss a lower one, above all in a glass. After one round, a harder search put some charge over 0.1 eV lower in r²SCAN in 18 of 70 random defects, by 0.55 eV on average (19% of those formation energies) and up to 1.3. After two, a third round did so in 8 of 50 others, by 0.47 eV on average (23% of those formation energies) and up to 1.0. A state with fewer than two unpaired electrons had our DFT code's light search for lower electronic states, and its standard one lowered none of 180 such states. In 139 defects, VASP's r²SCAN levels on the same structures differed by 0.02 eV on average (0.8% of the first layer's HSE06 gap).", "conventions": "Edges, levels and orbitals count from each functional's own valence edge of monoclinic HfO₂, where that layer comes nearest to the defect. A formation energy has the Fermi level there, and exchanges atoms with Cl₂ molecules. Atoms keep their numbers in the clean stack. The near atoms' places count from the defect's centre, with z across the layers. Each is at its periodic image nearest that, so a bond may cross the cell's edge. An IAO charge is an atom's charge in our DFT code's intrinsic atomic orbitals. A distortion includes any shift of whole layers against each other, which so small a cell can exaggerate.", "band_edges_eV": {"HSE06": {"monoclinic HfO₂": {"valence": 0.0, "conduction": 5.68}, "amorphous SiO₂": {"valence": -0.61, "conduction": 6.86}}, "HISS": {"monoclinic HfO₂": {"valence": 0.0, "conduction": 6.51}, "amorphous SiO₂": {"valence": -0.67, "conduction": 7.87}}, "TASK": {"monoclinic HfO₂": {"valence": 0.0, "conduction": 5.51}, "amorphous SiO₂": {"valence": -0.54, "conduction": 7.95}}, "r²SCAN": {"monoclinic HfO₂": {"valence": 0.0, "conduction": 4.58}, "amorphous SiO₂": {"valence": -0.5, "conduction": 5.86}}, "G₀W₀ from HSE06, in the bulk crystal, on HSE06's scale, with no like correction to the defect's levels": {"known_error": "G₀W₀'s edges aren't shown to be better than the hybrids'. It has no vertex terms or vibrations, its gap of Si is 1.41 eV, or 26% over the 1.12 measured at room temperature, and a start from r²SCAN made seven crystals' gaps 6 to 15% narrower.", "monoclinic HfO₂": {"valence": -0.84, "conduction": 5.76}}}, "lowest held charges as the Fermi level rises through the gap of monoclinic HfO₂": {"HSE06": ["+1", "−1"], "HISS": ["+1", "−1"], "TASK": ["+1", "−1"], "r²SCAN": ["+1", "−1"]}, "charge_transition_levels": [{"charges": "+1/0", "eV": {"HSE06": 1.94, "HISS": 2.45, "TASK": 1.02, "r²SCAN": 1.07}, "against monoclinic HfO₂": {"in the gap": ["HSE06", "HISS", "TASK", "r²SCAN"]}, "in_HSE06": {"both_charges_can_be_the_lowest": false, "mass_weighted_distortion_angstrom_root_u": 5.7, "note": "The two charges differ in their bonds, so the distortion and any relaxation energy include that rebonding, which may have a barrier.", "from the edges of monoclinic HfO₂, eV": {"over_valence": 1.94, "under_conduction": 3.75}, "from the edges of amorphous SiO₂, eV": {"over_valence": 2.55, "under_conduction": 4.92}, "at the fixed atoms of charge +1": {"vertical_level_eV": 5.35, "relaxation_energy_eV": 3.41}, "eV in a cell of twice the area": 1.96}}, {"charges": "+1/−1", "eV": {"HSE06": 1.79, "HISS": 2.29, "TASK": 1.01, "r²SCAN": 1.0}, "against monoclinic HfO₂": {"in the gap": ["HSE06", "HISS", "TASK", "r²SCAN"]}, "in_HSE06": {"both_charges_can_be_the_lowest": true, "mass_weighted_distortion_angstrom_root_u": 10.1, "note": "The two charges differ in their bonds, so the distortion and any relaxation energy include that rebonding, which may have a barrier.", "from the edges of monoclinic HfO₂, eV": {"over_valence": 1.79, "under_conduction": 3.89}, "from the edges of amorphous SiO₂, eV": {"over_valence": 2.4, "under_conduction": 5.07}, "eV in a cell of twice the area": 1.8}}, {"charges": "0/−1", "eV": {"HSE06": 1.64, "HISS": 2.12, "TASK": 0.99, "r²SCAN": 0.94}, "against monoclinic HfO₂": {"in the gap": ["HSE06", "HISS", "TASK", "r²SCAN"]}, "in_HSE06": {"both_charges_can_be_the_lowest": false, "mass_weighted_distortion_angstrom_root_u": 6.4, "note": "The two charges differ in their bonds, so the distortion and any relaxation energy include that rebonding, which may have a barrier.", "from the edges of monoclinic HfO₂, eV": {"over_valence": 1.64, "under_conduction": 4.04}, "from the edges of amorphous SiO₂, eV": {"over_valence": 2.25, "under_conduction": 5.22}, "at the fixed atoms of charge 0": {"vertical_level_eV": 3.66, "relaxation_energy_eV": 2.02}, "at the fixed atoms of charge −1": {"vertical_level_eV": 0.11, "relaxation_energy_eV": 1.52}, "eV in a cell of twice the area": 1.65}}], "U = E(q+1) + E(q−1) − 2E(q), in eV, by q": {"0": {"HSE06": -0.3, "HISS": -0.33, "TASK": -0.03, "r²SCAN": -0.13}}, "charge_states": [{"charge": "+1", "formation_energy_eV": {"HSE06": 1.19, "HISS": 0.76, "r²SCAN": 1.66}, "in_HSE06": {"net_spin_moment_mu_B": 0, "atoms": [{"atom": "Cl268", "bonds_angstrom": {"O126": 1.716, "Hf8": 2.43}, "bond_angles_degrees": [66.0], "iao_charge": 0.48}, {"atom": "Hf4", "bonds_angstrom": {"O131": 1.905, "O203": 1.934, "O209": 2.04, "O126": 2.196, "O120": 2.244, "O137": 2.439}, "iao_charge": 1.59, "iao_charge_in_the_clean_stack": 1.6}, {"atom": "O101", "bonds_angstrom": {"Hf14": 2.062, "Hf10": 2.094, "Hf20": 2.118}, "bond_angles_degrees": [111.0, 112.6, 127.6], "iao_charge": -0.78, "iao_charge_in_the_clean_stack": -0.78}, {"atom": "Hf5", "bonds_angstrom": {"O212": 2.029, "O128": 2.032, "O223": 2.047, "O112": 2.048, "O110": 2.106, "O251": 2.221}, "iao_charge": 1.53, "iao_charge_in_the_clean_stack": 1.58}, {"atom": "O239", "bonds_angstrom": {"Si187": 1.643, "Si159": 1.645}, "bond_angles_degrees": [128.9], "iao_charge": -0.9, "iao_charge_in_the_clean_stack": -0.89}, {"atom": "Hf8", "bonds_angstrom": {"O143": 1.99, "O113": 2.018, "O102": 2.104, "O234": 2.115, "O95": 2.264, "O126": 2.336, "Cl268": 2.43}, "iao_charge": 1.47, "iao_charge_in_the_clean_stack": 1.6}, {"atom": "O212", "bonds_angstrom": {"Si187": 1.638, "Hf5": 2.029}, "bond_angles_degrees": [125.6], "iao_charge": -0.87, "iao_charge_in_the_clean_stack": -0.87}], "new_bonds_angstrom": {"Hf8–Cl268": 2.43, "O126–Cl268": 1.72}, "broken_bonds_angstrom": {"Hf4–O101": 3.04, "Hf5–O239": 3.34, "Hf8–O212": 3.54}, "largest_move_of_a_host_atom_angstrom": {"within 5 Å": 0.93, "beyond": 0.23}, "localised_orbitals": [{"eV": 4.72, "spin": "both", "filling": 0.0, "share_on_the_near_atoms": 0.88, "largest_shares": {"Cl268": 0.42, "O126": 0.28, "O212": 0.1}}], "included_correction_for_periodic_images_eV": 0.01, "near_atoms_angstrom": {"Cl268": [0.04, -0.41, 0.04], "O126": [0.83, 0.7, 1.08], "O212": [-0.78, -2.2, -0.77], "O203": [0.62, 1.82, -1.63], "Hf8": [2.18, -1.19, 0.87], "O251": [-2.61, -0.25, -0.51], "Hf4": [0.72, 2.67, 0.11], "O134": [1.09, -0.57, -2.53], "Si188": [0.25, 0.79, -2.78], "O112": [-2.05, -0.57, 2.0], "O137": [-1.66, 2.4, -0.37], "O95": [0.68, -1.46, 2.54], "O262": [-1.31, 0.42, -2.77], "Hf5": [-2.23, -2.1, 0.66], "O101": [-1.25, 1.85, 2.27], "Hf10": [-2.8, 1.27, 0.99], "Hf14": [-0.35, 0.25, 3.2], "O234": [2.14, -2.46, -0.82], "O143": [3.46, -0.18, -0.27], "O131": [2.61, 2.79, -0.04], "Si187": [-0.38, -3.54, -1.63], "O102": [3.51, -0.37, 2.28], "O113": [2.66, -2.93, 1.78], "O209": [-0.09, 4.37, -0.68], "O120": [0.34, 4.03, 1.84], "O128": [-1.71, -4.0, 1.18], "O223": [-3.74, -2.72, -0.57], "O239": [-1.9, -3.91, -2.13], "Si159": [-3.24, -2.96, -2.15], "O110": [-3.62, -2.63, 2.14], "Hf20": [-1.16, 3.58, 3.49]}}, "change of HSE06's formation energy in a cell of twice the area, eV": -0.03, "higher_forms_without_the_electronic_search": {"r²SCAN": [{"eV_higher": 0.27, "net_spin_moment_mu_B": 0, "new_bonds_angstrom": {"Hf2–O96": 2.23, "Hf5–O95": 2.51, "Hf8–O123": 2.18, "Hf8–O204": 2.13, "Hf8–Cl268": 2.62, "O126–Cl268": 1.67, "O139–Si180": 2.11}, "broken_bonds_angstrom": {"Hf5–O239": 3.42, "Hf8–O95": 4.11, "Hf8–O126": 3.86, "Hf8–O212": 4.32}}, {"eV_higher": 1.6, "net_spin_moment_mu_B": 0, "new_bonds_angstrom": {"Si187–Cl268": 2.29, "O212–Cl268": 1.66}, "broken_bonds_angstrom": {"Hf5–O239": 3.48, "Si187–O212": 3.25}}]}}, {"charge": "0", "formation_energy_eV": {"HSE06": 3.13, "HISS": 3.22, "r²SCAN": 2.72}, "in_HSE06": {"net_spin_moment_mu_B": 1, "atoms": [{"atom": "Cl268", "bonds_angstrom": {"Hf8": 2.505, "Hf4": 2.612}, "bond_angles_degrees": [100.2], "iao_charge": -0.03}, {"atom": "O126", "bonds_angstrom": {"Hf4": 2.22, "Hf8": 2.288, "Hf14": 2.309}, "bond_angles_degrees": [101.4, 119.6, 121.1], "iao_charge": -0.63, "iao_charge_in_the_clean_stack": -0.79}, {"atom": "Hf5", "bonds_angstrom": {"O212": 1.953, "O112": 2.051, "O223": 2.057, "O128": 2.058, "O110": 2.139, "O251": 2.223}, "iao_charge": 1.54, "iao_charge_in_the_clean_stack": 1.58}, {"atom": "O239", "bonds_angstrom": {"Si159": 1.64, "Si187": 1.649}, "bond_angles_degrees": [127.6], "iao_charge": -0.91, "iao_charge_in_the_clean_stack": -0.89}, {"atom": "Hf8", "bonds_angstrom": {"O143": 1.998, "O113": 2.077, "O102": 2.124, "O234": 2.131, "O95": 2.229, "O126": 2.288, "Cl268": 2.505}, "iao_charge": 1.49, "iao_charge_in_the_clean_stack": 1.6}, {"atom": "O212", "bonds_angstrom": {"Si187": 1.609, "Hf5": 1.953}, "bond_angles_degrees": [129.5], "iao_charge": -0.87, "iao_charge_in_the_clean_stack": -0.87}], "new_bonds_angstrom": {"Hf4–Cl268": 2.61, "Hf8–Cl268": 2.51}, "broken_bonds_angstrom": {"Hf5–O239": 3.35, "Hf8–O212": 3.46}, "largest_move_of_a_host_atom_angstrom": {"within 5 Å": 0.87, "beyond": 0.22}, "hirshfeld_spins": {"O126": 0.58, "Cl268": 0.3}, "hyperfine_couplings_MHz": [{"atom": "O126", "isotope": "O-17", "isotropic": -59.5, "principal_values": [-264.9, 42.9, 43.5]}, {"atom": "Cl268", "isotope": "Cl-35", "isotropic": 31.0, "principal_values": [-36.9, -36.4, 166.3]}, {"atom": "O87", "isotope": "O-17", "isotropic": -10.9, "principal_values": [-23.7, -4.5, -4.4]}, {"atom": "O212", "isotope": "O-17", "isotropic": -15.6, "principal_values": [-22.2, -12.3, -12.3]}], "localised_orbitals": [{"eV": 0.16, "spin": "up", "filling": 1.0, "share_on_the_near_atoms": 0.81, "largest_shares": {"Cl268": 0.33, "O126": 0.21, "O212": 0.11}}, {"eV": 3.19, "spin": "down", "filling": 0.0, "share_on_the_near_atoms": 0.9, "largest_shares": {"O126": 0.52, "Cl268": 0.3}}], "included_correction_for_periodic_images_eV": -0.01, "near_atoms_angstrom": {"Cl268": [0.0, 0.0, 0.0], "O126": [1.24, 0.94, 1.57], "Hf8": [2.08, -1.08, 0.89], "O212": [-0.75, -2.33, -0.65], "Hf4": [0.7, 2.51, 0.11], "O251": [-2.64, -0.29, -0.53], "O203": [0.6, 2.01, -1.79], "O134": [1.04, -0.51, -2.53], "O112": [-2.07, -0.58, 1.99], "Si188": [0.2, 0.86, -2.81], "O95": [0.58, -1.49, 2.48], "O137": [-1.73, 2.37, -0.42], "Hf5": [-2.2, -2.12, 0.64], "O262": [-1.35, 0.49, -2.79], "O101": [-1.26, 1.85, 2.24], "Hf14": [-0.32, 0.27, 3.14], "Hf10": [-2.81, 1.23, 0.96], "O234": [2.08, -2.39, -0.79], "O143": [3.42, -0.14, -0.26], "Si187": [-0.39, -3.58, -1.59], "O102": [3.52, -0.39, 2.29], "O113": [2.61, -2.88, 1.77], "O128": [-1.74, -4.06, 1.18], "O223": [-3.72, -2.75, -0.59], "O239": [-1.89, -3.95, -2.16], "Si159": [-3.22, -2.99, -2.16], "O110": [-3.62, -2.66, 2.14]}}, "change of HSE06's formation energy in a cell of twice the area, eV": -0.01, "higher_forms_without_the_electronic_search": {"r²SCAN": [{"eV_higher": 0.24, "net_spin_moment_mu_B": 1, "new_bonds_angstrom": {"Hf4–Cl268": 2.53, "Hf8–Cl268": 2.49, "Hf14–Cl268": 3.07, "Hf18–O126": 2.28}, "broken_bonds_angstrom": {"Hf5–O239": 3.37, "Hf8–O212": 3.54, "Hf14–O126": 3.04}}]}}, {"charge": "−1", "formation_energy_eV": {"HSE06": 4.77, "HISS": 5.34, "r²SCAN": 3.66}, "in_HSE06": {"net_spin_moment_mu_B": 0, "atoms": [{"atom": "Cl268", "bonds_angstrom": {"Hf8": 2.497, "Hf4": 2.555, "Hf14": 3.047}, "bond_angles_degrees": [76.1, 81.4, 94.5], "iao_charge": -0.19}, {"atom": "Hf5", "bonds_angstrom": {"O212": 1.943, "O223": 2.064, "O112": 2.067, "O128": 2.068, "O110": 2.143, "O251": 2.207}, "iao_charge": 1.53, "iao_charge_in_the_clean_stack": 1.58}, {"atom": "O239", "bonds_angstrom": {"Si159": 1.64, "Si187": 1.65}, "bond_angles_degrees": [126.3], "iao_charge": -0.91, "iao_charge_in_the_clean_stack": -0.89}, {"atom": "Hf8", "bonds_angstrom": {"O143": 1.992, "O113": 2.117, "O102": 2.126, "O234": 2.183, "O95": 2.249, "O126": 2.256, "Cl268": 2.497}, "iao_charge": 1.49, "iao_charge_in_the_clean_stack": 1.6}, {"atom": "O212", "bonds_angstrom": {"Si187": 1.601, "Hf5": 1.943}, "bond_angles_degrees": [131.9], "iao_charge": -0.87, "iao_charge_in_the_clean_stack": -0.87}], "new_bonds_angstrom": {"Hf4–Cl268": 2.55, "Hf8–Cl268": 2.5, "Hf14–Cl268": 3.05, "Hf18–O126": 2.27}, "broken_bonds_angstrom": {"Hf5–O239": 3.41, "Hf8–O212": 3.57}, "largest_move_of_a_host_atom_angstrom": {"within 5 Å": 1.26, "beyond": 0.3}, "localised_orbitals": [{"eV": 0.45, "spin": "both", "filling": 1.0, "share_on_the_near_atoms": 0.71, "largest_shares": {"O126": 0.21, "Cl268": 0.21, "O203": 0.11, "O212": 0.08}}], "included_correction_for_periodic_images_eV": 0.07, "near_atoms_angstrom": {"Cl268": [-0.01, -0.01, 0.07], "Hf8": [2.13, -0.97, 0.93], "Hf4": [0.76, 2.42, 0.28], "O212": [-0.74, -2.37, -0.68], "O126": [1.6, 1.03, 1.82], "O203": [0.62, 1.98, -1.66], "O251": [-2.66, -0.32, -0.52], "O134": [1.07, -0.51, -2.5], "Si188": [0.23, 0.87, -2.72], "O112": [-2.06, -0.56, 2.0], "O95": [0.6, -1.49, 2.48], "O137": [-1.78, 2.33, -0.46], "Hf5": [-2.14, -2.12, 0.65], "O262": [-1.32, 0.47, -2.76], "O101": [-1.16, 1.88, 2.18], "Hf14": [-0.24, 0.27, 3.09], "Hf10": [-2.79, 1.23, 0.95], "O234": [2.1, -2.36, -0.76], "O143": [3.5, -0.12, -0.25], "Si187": [-0.36, -3.61, -1.61], "O113": [2.65, -2.84, 1.79], "O102": [3.66, -0.42, 2.3], "O128": [-1.7, -4.06, 1.19], "O223": [-3.66, -2.78, -0.59], "Si159": [-3.17, -3.0, -2.16], "O239": [-1.85, -3.97, -2.2], "O110": [-3.57, -2.66, 2.14]}}, "change of HSE06's formation energy in a cell of twice the area, eV": 0.0, "higher_forms_without_the_electronic_search": {"r²SCAN": [{"eV_higher": 1.15, "net_spin_moment_mu_B": 0, "new_bonds_angstrom": {"Hf5–Cl268": 2.45, "Hf19–O212": 2.23, "Si187–Cl268": 2.13}, "broken_bonds_angstrom": {"Hf5–O239": 3.55, "Si187–O212": 3.6}}, {"eV_higher": 2.26, "net_spin_moment_mu_B": 0, "new_bonds_angstrom": {"Hf5–Cl268": 2.51, "Hf10–Cl268": 2.82, "Si172–O251": 1.79}, "broken_bonds_angstrom": {"Hf5–O251": 3.8}}]}}], "charges_tried_and_not_held": {"r²SCAN": {"+3": "the charge or a change of bonds went elsewhere in the stack", "+2": "a hole lay in the stack's own filled states, wholly or in part", "−2": "an electron lay in the stack's own empty states, wholly or in part", "−3": "an electron lay in the stack's own empty states, wholly or in part"}}, "agreement_of_the_functionals": {"formation_energies_of_one_sign": "3 of 3"}, "run_times": ["r²SCAN relaxation in our DFT code (267 atoms): 128 s on 16 vCPUs (AMD EPYC).", "search of the defect's forms with the learned potential PET-MAD, 2 runs (268 atoms): 389 to 601 s each on 16 vCPUs (AMD EPYC).", "r²SCAN single point with a search for lower states in our DFT code (267 atoms): 174 s on 32 vCPUs (AMD EPYC).", "r²SCAN rough single points on the proposed forms in our DFT code, 3 runs (268 atoms): 321 to 397 s each on 16 vCPUs (AMD EPYC 9755, Intel Xeon 6975P-C).", "r²SCAN relaxation in our DFT code, 32 runs (267 to 268 atoms): 14 to 58 s each on one H100.", "relaxations with a learned potential, and not DFT, 6 runs (268 atoms): 8 to 18 s each on one shared H100.", "r²SCAN single point with a search for lower states in our DFT code, 3 runs (268 atoms): 19 to 22 s each on one H100.", "HSE06 relaxation in our DFT code (267 atoms): 445 s on 32 vCPUs (AMD EPYC).", "HSE06 single point with a search for lower states in our DFT code (267 atoms): 61 s on one H200.", "HSE06 relaxation in our DFT code, 7 runs (268 to 535 atoms): 25 to 169 s each on one H100.", "HSE06 single point with a search for lower states in our DFT code, 7 runs (268 atoms): 65 to 200 s each on one H100.", "HISS single point with a search for lower states in our DFT code, 3 runs (268 atoms): 82 to 99 s each on one H100.", "HISS single point with a search for lower states in our DFT code (267 atoms): 89 s on one H200.", "TASK single point with a search for lower states in our DFT code, 3 runs (268 atoms): 19 to 22 s each on one H100.", "TASK single point with a search for lower states in our DFT code (267 atoms): 20 s on one H200."]}